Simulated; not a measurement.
{"formula": "InIBr2", "space_group": "P-1", "property": "refractive index and optical absorption", "method": {"name": "r²SCAN+rVV10 by independent particles, moved to HSE06's gap, without excitons, local fields, phonons or spin–orbit coupling", "program": "dft", "known_error": "In our tests on 54 crystals with direct gaps over 1.2 eV, it missed the refractive index measured below the gap by 3% on average, while Abbe numbers were about a quarter too high, and absorption near the edge was often only half the measured."}, "notes": ["Local fields would lower the index and the absorption most for light polarised perpendicular to its layers. In our tests on four layered semiconductors, that index less the one within the layers was 0.2 to 0.6 too high, so a large birefringence may be half the real one, and a small one many times too small or of the wrong sign. If p, d or f levels of I form a band edge, spin–orbit coupling mixes them, which can brighten a weak or forbidden transition, though not one that parity forbids, and can shrink the spread between polarisations.", "The onsets share the error of HSE06's gap. In our tests on 31 oxides and halides of Zn, Cd, Ga, In, Ge, Sn or Sb, HSE06's gap was nearly always narrower than the measured one, by 0.55 eV on average.", "Coordinates of k are in the reciprocal axes of the conventional cell.", "The remaining notes are on the crystal's structure and ground state.", "The gap of a halide in r²SCAN+rVV10 is typically 25 to 35% too narrow, by our tests."], "caution": "Some of these results are doubtful; see the notes after them.", "values": {"refractive_index_at_long_wavelengths": 2.09, "electronic_permittivity": 4.36, "refractive_index_at_589_nm": 2.18, "refractive_index_at_589_nm_by_polarisation": {"at 42° from a": 2.12, "at 57° from a": 2.21, "at 31° from b": 2.22}, "birefringence_at_long_wavelengths": 0.083, "birefringence_at_589_nm": 0.105, "abbe_number": 15, "onset_of_direct_absorption_at_1_per_μm_eV": 3.26, "onset_above_band_gap_eV": 0.38, "onset_of_direct_absorption_at_10_per_μm_eV": 3.64, "direct_absorption_at_589_nm_per_μm": 0, "efficiency_of_an_ideal_solar_cell_0.5_μm_thick_by_direct_absorption_percent": 2.3}, "structure": {"cell": {"a": 6.757, "b": 6.998, "c": 7.004, "alpha": 70.41, "beta": 80.72, "gamma": 61.14}, "sites": [["In", "2i", 0.1677, 0.1655, -0.0024], ["I", "2i", 0.169, 0.4121, 0.255], ["Br", "2i", 0.1486, 0.9341, 0.7651], ["Br", "2i", 0.493, 0.7785, 0.2369]], "relaxed_in": "r²SCAN+rVV10", "starting_structure": "a calculated one from the Alexandria database"}, "ground_state": {"method": "r²SCAN+rVV10", "program": "dft", "energy_above_hull_meV_per_atom": 5, "magnetic_order": "none"}, "notes_on_the_results": {"notes": ["Every transition is moved up by 0.62 eV, which makes the least direct gap 3.03 eV, as in HSE06. The band gap in HSE06 is 2.88 eV, and without phonons nothing is absorbed between the two.", "The transition across r²SCAN+rVV10's least direct gap, at the zone-boundary point k = (0.5, 0, 0), is forbidden or nearly so: its Kane energy 2|p|²/m is under 0.01 eV. The first transition at that point whose mean Kane energy is 1 eV or more lies 1.57 eV higher.", "Some polarisation reaches 1 per μm at 3.21 eV, and at 3.46 eV all of them do, a spread of 0.25 eV. The first polarisation lies at 34° from c and the last at 16° from a, 76° apart.", "Up to 10 eV, the mean ε₂, smoothed by 0.1 eV, has peaks of 2.8 at 4.3 eV, 3.4 at 5.6 eV and 7.0 at 7.4 eV.", "Sunlight (AM1.5G) offers 2.6 mA/cm² above the band gap of 2.88 eV, of which a film 500 nm thick on a mirror, with no reflection at its front, absorbs 1.0 by direct transitions. With only the radiative loss of a perfect absorber with that gap, a film's efficiency would be 2.3%.", "Spin–orbit coupling, which is left out, narrows the least direct gap by 0.11 eV, and may move the onsets by as much."]}, "run_times": {"this_property": ["HSE06 single point with band energies (8 atoms, 48 k-points, bands at 4 k-points): 10 s on 16 vCPUs (AMD EPYC).", "r²SCAN+rVV10 single point with independent-particle optics (8 atoms, 4×4×4 k-mesh, 92 bands, k·p interpolation between the k-points): 41 s on 4 vCPUs (AMD EPYC).", "r²SCAN+rVV10 single point with independent-particle optics (8 atoms, 4×4×4 k-mesh, 1 k-point for the optics, 17 empty bands): 33 s on 4 vCPUs (Intel Xeon).", "Together these used 7.6 vCPU-minutes."]}}